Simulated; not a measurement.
{"formula": "ZrMoAl6", "space_group": "P4/mmm", "property": "relaxed structure and formation energy", "method": {"name": "r²SCAN", "program": "dft", "known_error": "On alloys and other crystals with few anions or none in our tests, it missed measured formation enthalpies by 0.05 eV per atom and volumes by 1.5% on average. Its competing phases and elements may have used any of our builds. Put on one zero, their energies agreed within 0.13 meV per atom in nine of ten, but about one magnetic run in fifty ended in another state."}, "notes": ["A learned potential took the relaxation's first steps, and DFT finished it. No distortion of lower symmetry was looked for, except any that an order of spins or orbitals brings, so the crystal may be unstable against one.", "The hull is built from a list of measured and predicted phases of these elements, in the same method. Most of those were relaxed by a learned potential and then loosely by DFT, which in a few left the potential's cell as it was.", "In our tests the cohesive energies of 22 transition metals missed by 0.4 eV per atom on average, and a compound carries its elements' errors in proportion.", "The states at the Fermi level are averaged over about 0.1 eV.", "A label such as Al1 counts that element's sites, in the structure's order.", "The formation energy is relative to ω-Zr (lower in r²SCAN than its usual form), bcc Mo and fcc Al.", "Our list of phases has no other structure of this formula, so none was compared.", "The relaxed crystal is itself among the listed phases, one from the Materials Project."], "values": {"formation_energy_eV_per_atom": -0.413, "energy_above_hull_meV_per_atom": 27, "cohesive_energy_eV_per_atom": 4.52, "band_gap_eV": 0.0, "states_at_fermi_level_per_eV_per_atom": 0.29, "unenhanced_sommerfeld_coefficient_mJ_per_K2_per_mol_of_atoms": 0.69, "density_g_per_cm3": 4.52, "volume_Å3_per_atom": 16.02, "magnetic_order": "none", "dimensions_of_bonding": 3, "is_polar": false, "nearest_neighbours_Å": {"Al–Al": 2.73, "Mo–Al": 2.73, "Zr–Al": 2.73}, "neighbours": {"Zr": "12 Al (4 at 2.73 and 8 at 2.93 Å) [cuboctahedron]", "Mo": "12 Al (4 at 2.73 and 8 at 2.85 Å) [cuboctahedron]", "Al1": "4 Mo at 2.73 Å and 8 Al at 2.85 Å [cuboctahedron]", "Al2": "4 Zr at 2.73 Å and 8 Al at 2.93 Å [cuboctahedron]", "Al3": "8 Al (4 at 2.73, 2 at 2.85 and 2 at 2.93 Å), 2 Mo at 2.85 Å and 2 Zr at 2.93 Å [cuboctahedron]"}, "shortest_distances_of_other_pairs_Å": {"Zr–Zr": 3.86, "Mo–Mo": 3.86}, "lowest_mixture_of_other_formulas": [{"formula": "MoAl3", "space_group": "C2/m", "share_of_atoms": 0.5, "formation_energy_eV_per_atom": -0.355, "structure_is_from": "the Materials Project"}, {"formula": "ZrAl3", "space_group": "I4/mmm", "share_of_atoms": 0.5, "formation_energy_eV_per_atom": -0.525, "structure_is_from": "the Materials Project"}], "energy_above_that_mixture_meV_per_atom": 27}, "structure": {"cell": {"a": 3.858, "c": 8.609}, "sites": [["Zr", "1a", 0, 0, 0], ["Mo", "1d", 0.5, 0.5, 0.5], ["Al", "1b", 0, 0, 0.5], ["Al", "1c", 0.5, 0.5, 0], ["Al", "4i", 0, 0.5, 0.2564]], "relaxed_in": "r²SCAN", "before_relaxation": {"source": "a calculated one from the Materials Project", "space_group": "P4/mmm", "cell": {"a": 3.875, "c": 8.694}, "sites": [["Zr", "1a", 0, 0, 0], ["Mo", "1d", 0.5, 0.5, 0.5], ["Al", "1b", 0, 0, 0.5], ["Al", "1c", 0.5, 0.5, 0], ["Al", "4i", 0, 0.5, 0.2573]]}}, "notes_on_the_results": {"notes": ["No lower state came from starting with parallel or opposed spins.", "Its electrons could fill whole bands, but these overlap the next by at least 1.04 eV."]}, "run_times": {"relaxation_and_ground_state": ["The learned potential PET-MAD, first guess at the structure, which DFT may not use (8 atoms): 16 s on 4 vCPUs (AMD EPYC).", "r²SCAN single point, 8 runs: from 7 s (8 atoms, 72 k-points, spin-polarised) to 16 s (16 atoms, 128 k-points, spin-polarised, light settings) on 4 vCPUs (AMD EPYC), summing to 87 s.", "r²SCAN single point (16 atoms, 128 k-points, spin-polarised, light settings): 8 s on 16 vCPUs (AMD EPYC).", "r²SCAN relaxation (8 atoms, 294 k-points, 5 steps): 10 s on 4 vCPUs (AMD EPYC).", "r²SCAN single point with band energies (8 atoms, 384 k-points, bands at 164 k-points): 11 s on 4 vCPUs (AMD EPYC).", "Together these used 10 vCPU-minutes."]}}